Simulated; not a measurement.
{"formula": "HfNiZn2", "space_group": "Cmcm", "property": "optical response and colour of a metal", "method": {"name": "r²SCAN", "program": "dft", "known_error": "In our tests on 21 metals, its reflectance near 633 nm missed the measured one by 4 percentage points in the median, but by 19 to 28 in copper, TiN and AuAl₂, and in an earlier test by 38 in VN."}, "notes": ["The spectrum is that of independent particles, without local fields or spin–orbit coupling. The free electrons' damping isn't calculated, but taken as 0.1 eV. The transitions between bands are smeared by 0.1 eV, and their lifetimes, which would smooth peaks and dips, are left out.", "A reflectance is a flat surface's at normal incidence, and the colour is that of its mirror reflection in daylight. They and ε are means over polarisations. The film is free-standing and has that mean ε, and the sunlight is AM1.5G. The sphere is far smaller than the wavelength, and a value for a range is a mean over photon energy. The dip is the lowest clear local minimum from 390 to 750 nm, and its place is only rough.", "The lowest plasmon is taken as the first energy at which ε₁ rises through zero with an ε₂ under 2, or under 5 if that zero is sharp. The strongest peak of energy loss can lie far higher. Over 8 eV ε₁ often grazes zero, so the plasmon can be many eV wide, and another zero could have counted. Its energy hasn't been tested against measurement."], "structure": {"cell": {"a": 3.106, "b": 19.103, "c": 4.04}, "sites": [["Hf", "4c", 0, 0.1104, 0.25], ["Ni", "4c", 0, 0.3426, 0.25], ["Zn", "4c", 0, 0.4676, 0.25], ["Zn", "4c", 0, 0.7403, 0.25]], "relaxed_in": "r²SCAN", "starting_structure": "a calculated one from the Alexandria database"}, "values": {"unscreened_plasma_energy_of_free_electrons_eV": 4.57, "least_unscreened_plasma_energy_over_polarisations_eV": 2.03, "polarisation_of_plasmon_and_onset": "along a", "lowest_plasmon_eV": 14.62, "interband_onset_eV": null, "reflectance_percent": {"450 nm": 42, "550 nm": 48, "633 nm": 56, "650 nm": 58}, "permittivity_at_633_nm": {"ε1": -4.6, "ε2": 14}, "dip_in_reflectance": {"wavelength_nm": 460, "reflectance_percent": 42}, "interband_ε2": {"0.5 eV": 77, "0.75 eV": 53, "1 eV": 34, "1.25 eV": 28, "1.5 eV": 21, "2 eV": 13, "3 eV": 14, "5 eV": 9.3}, "plasmonic_quality_−ε1/ε2_at_633_nm": 0.34, "colour_CIELAB": {"L*": 75, "a*": 4, "b*": 6, "C*": 7}, "sunlight_absorbed_by_an_opaque_piece_percent": 39, "daylight_through_a_10_nm_film_percent": 34, "width_of_hyperbolic_range_eV": 0.0, "absorption_of_a_small_sphere_in_water_um2_per_um3": {"400 to 700 nm": 18, "700 to 1350 nm": 5.0}, "mean_interband_ε2_from_800_to_2500_nm": 39}, "ground_state": {"method": "r²SCAN", "program": "dft", "energy_above_hull_meV_per_atom": 64, "magnetic_order": "none"}, "notes_on_the_results": {"notes": ["The free electrons' plasma energy is 4.57 eV (5.7 along a, 2.0 along b and 5.1 along c). The plasmon is given for light polarised along a, where the crystal conducts best. That polarisation's ε₁ first rises through zero at 2.46 eV, but with an ε₂ of 11 that is too damped to count as a plasmon. The lowest zero that is sharp, or has little loss, is the plasmon at 14.62 eV.", "Up to 8 eV, the mean ε₂ of the transitions between bands has a local peak of 15 at 3.1 eV. For light polarised along a, the ε₂ of the transitions between bands is already over 1 at 0.3 eV, the lowest energy that is looked at, so no onset is given. A clear window, in which it stays under 1 just above the plasmon, is looked for only where the plasmon lies under 5 eV.", "At 633 nm, depending on the polarisation, it reflects 58% along a, 54% along b and 55% along c, a contrast of 4 points.", "The absorption of a small sphere of it in water has no strong, clear peak between 0.5 and 5 eV, but rises to 52 μm² per μm³ by 5 eV. The sphere's plasmon needs ε₁ near −3.5 and a small ε₂.", "From 0.3 eV, the lowest energy that is looked at, to 1.55 eV, ε₁ is negative for one polarisation and positive for another, and that is the widest of several such stretches. But to count as hyperbolic it has to be larger in size than ε₂ in both, and no such range is 0.05 eV wide. Within that stretch it comes nearest at 0.35 eV, where ε is −209 + 185i along a, 28 + 92i along b and −151 + 142i along c."]}, "run_times": {"this_property": ["r²SCAN single point with independent-particle optics (8 atoms, 560 k-points, 280-point k-mesh for the optics, 129 bands, k·p interpolation between the k-points): 2.8 min on 4 vCPUs (Intel Xeon)."]}}